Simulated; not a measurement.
{"formula": "Sc4CoSb", "space_group": "C2/c", "property": "electric field gradients and quadrupole couplings", "method": {"name": "r²SCAN", "program": "dft", "known_error": "These runs use the DFT code's usual PAW data, as the ground state did."}, "notes": ["The gradients are for atoms at rest. Vzz is the tensor's principal value of largest size. A coupling is the size of eQVzz/h, for the isotope's tabulated quadrupole moment Q (Stone, IAEA, INDC(NDS)-0833, 2021). A site's number counts its element's sites in the structure's order.", "Spin–orbit coupling is left out, which can move the gradients at and beside Sb. In our tests it moved some heavy elements' by next to nothing, and Bi's in Bi₂Se₃ by over half.", "The gradients are those of the magnetic state, whose order, uneven filling of the orbitals or slight distortion can give a site a gradient or an asymmetry that the structure's symmetry forbids. Where it makes a site's atoms differ, the largest is given. An NQR line leaves out the hyperfine field of that order, which would split it.", "The remaining notes are on the crystal's structure and ground state.", "r²SCAN puts the magnetic metals Cr, Fe and Co too low in energy beside many of their compounds, so one that has been made can seem unstable, most of all where that element is among its competing phases."], "caution": "Some of these results are doubtful; see the notes after them.", "values": {"sites": {"Sc1": {"Vzz_1e21_V_per_m2": 2.77, "asymmetry": 0.71, "isotope": "45Sc", "quadrupole_coupling_size_MHz": 14.7, "highest_NQR_line_MHz": 2.98}, "Sc2": {"Vzz_1e21_V_per_m2": 1.84, "asymmetry": 0.68, "isotope": "45Sc", "quadrupole_coupling_size_MHz": 9.81, "highest_NQR_line_MHz": 2.0}, "Co": {"Vzz_1e21_V_per_m2": -2.29, "asymmetry": 0.03, "isotope": "59Co", "quadrupole_coupling_size_MHz": 23.2, "highest_NQR_line_MHz": 4.98}, "Sb": {"Vzz_1e21_V_per_m2": 12.3, "asymmetry": 0.2, "Vzz_axis": "at 79° to its shortest bond (to Sc)", "isotope": "121Sb", "quadrupole_coupling_size_MHz": 162, "highest_NQR_line_MHz": 48.2}}}, "structure": {"cell": {"a": 8.268, "b": 12.362, "c": 5.571, "beta": 113.39}, "sites": [["Sc", "8f", 0.1082, 0.1657, 0.0672], ["Sc", "8f", 0.2241, 0.4285, 0.3501], ["Co", "4e", 0, 0.0003, 0.25], ["Sb", "4e", 0, 0.6286, 0.25]], "relaxed_in": "r²SCAN", "starting_structure": "a calculated one from the Alexandria database"}, "ground_state": {"method": "r²SCAN", "program": "dft", "energy_above_hull_meV_per_atom": 54, "magnetic_order": "ferromagnetic", "kind_of_order_is_decided_in_this_method": false}, "notes_on_the_results": {"notes": ["At Sc1, Sc2 and Co, a coarser mesh of k-points may change the gradient by up to a quarter, or by 0.04 × 10²¹ V/m² where it is small.", "The remaining notes are on the crystal's structure and ground state.", "The magnetic order is undecided, since the lowest states are too close to rank with confidence. DFT often gives a metal weak moments that the real one lacks, so this one's may not be real."]}, "run_times": {"this_property": ["r²SCAN single point with electric field gradients (12 atoms, 768 k-points, spin-polarised): 8.6 min on 16 vCPUs (Intel Xeon).", "r²SCAN single point with electric field gradients on a coarser k-mesh as a check (12 atoms, 320 k-points, spin-polarised): 3.8 min on 16 vCPUs (Intel Xeon).", "Together these used 3.3 vCPU-hours."]}}